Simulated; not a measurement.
{"formula": "Fe3PtP4", "space_group": "Pm", "property": "relaxed structure and formation energy", "method": {"name": "r²SCAN", "program": "dft", "known_error": "On magnetic metals in our tests, it missed measured formation enthalpies by 0.08 eV per atom and volumes by 2% on average. Its competing phases and elements may have used any of our builds. Put on one zero, their energies agreed within 0.13 meV per atom in nine of ten, but about one magnetic run in fifty ended in another state."}, "notes": ["A learned potential took the relaxation's first steps, and DFT finished it. No distortion of lower symmetry was looked for, except any that an order of spins or orbitals brings, so the crystal may be unstable against one.", "The values with spin–orbit coupling rest on a further run, with no atom moved and the spins started along c. All the others leave it out.", "The hull is built from a list of measured and predicted phases of these elements, in the same method. Most of those were relaxed by a learned potential and then loosely by DFT, which in a few left the potential's cell as it was.", "In our tests the cohesive energies of 22 transition metals missed by 0.4 eV per atom on average, and a compound carries its elements' errors in proportion.", "The states at the Fermi level are averaged over about 0.1 eV.", "A label such as Fe1 counts that element's sites, in the structure's order.", "Our list of phases has no other structure of this formula, so none was compared.", "r²SCAN puts the magnetic metals Cr, Fe and Co too low in energy beside many of their compounds, so one that has been made can seem unstable, most of all where that element is among its competing phases. In our tests, the formation energies of CoSb, Co₂P, Zr₂Co, HfCo₂, FeGe, FeSi and Cr₃Si lay about 0.1 to 0.2 eV per atom above measured ones, but those of Pt's alloys with Cr or Fe (CrPt₃, FePt, FePt₃ and Fe₃Pt) lay about as far below."], "caution": "Some of these results are doubtful; see the notes after them.", "values": {"formation_energy_eV_per_atom": -0.37, "energy_above_hull_meV_per_atom": 162, "cohesive_energy_eV_per_atom": 4.52, "band_gap_eV": 0.0, "states_at_fermi_level_per_eV_per_atom": 0.16, "unenhanced_sommerfeld_coefficient_mJ_per_K2_per_mol_of_atoms": 0.37, "density_g_per_cm3": 8.3, "volume_Å3_per_atom": 12.17, "magnetic_order": "ferromagnetic", "kind_of_order_is_decided_in_this_method": false, "net_moment_μB_per_formula_unit": 0.49, "formation_energy_with_spin_orbit_eV_per_atom": -0.366, "band_gap_with_spin_orbit_eV": 0.0, "states_at_fermi_level_with_spin_orbit_per_eV_per_atom": 0.16, "dimensions_of_bonding": 3, "is_polar": true, "nearest_neighbours_Å": {"Fe–P": 2.15, "Pt–P": 2.31}, "neighbours": {"Fe1": "6 P at 2.15 to 2.30 Å and 4 Fe (1 at 2.61, 1 at 2.63 and 2 at 2.82 Å) [FeP₆ octahedron, angles 70 to 104°]", "Fe2": "6 P (3 at 2.28, 1 at 2.33 and 2 at 2.48 Å), 2 Fe at 2.61 and 2.63 Å and 2 Pt at 2.86 Å [FeP₆ octahedron, angles 78 to 108°]", "Fe3": "6 P at 2.21 to 2.46 Å, 2 Pt at 2.64 and 2.66 Å and 2 Fe at 2.82 Å [FeP₆ octahedron, uneven bonds, angles 66 to 101°]", "Pt": "6 P at 2.31 to 2.53 Å and 4 Fe (1 at 2.64, 1 at 2.66 and 2 at 2.86 Å) [PtP₆ octahedron, angles 71 to 107°]", "P1": "4 Fe (1 at 2.27, 2 at 2.28 and 1 at 2.33 Å), 2 Pt at 2.53 Å and 2 P at 2.58 Å", "P2": "4 Fe (1 at 2.15, 1 at 2.28 and 2 at 2.34 Å) and 2 Pt at 2.42 Å", "P3": "5 Fe (1 at 2.21, 2 at 2.28 and 2 at 2.30 Å) and 1 Pt at 2.50 Å", "P4": "5 Fe (2 at 2.20, 1 at 2.46 and 2 at 2.48 Å), 1 Pt at 2.31 Å and 2 P at 2.58 Å"}, "shortest_distances_of_other_pairs_Å": {"Pt–Pt": 3.31}, "lowest_mixture_of_other_formulas": [{"formula": "FeP", "space_group": "Pnma", "share_of_atoms": 0.375, "formation_energy_eV_per_atom": -0.45, "structure_is_from": "the Materials Project"}, {"formula": "PtP2", "space_group": "Pa-3", "share_of_atoms": 0.375, "formation_energy_eV_per_atom": -0.794, "structure_is_from": "the Materials Project"}, {"formula": "Fe3P", "space_group": "I-4", "share_of_atoms": 0.25, "formation_energy_eV_per_atom": -0.264, "structure_is_from": "the Materials Project"}], "energy_above_that_mixture_meV_per_atom": 162}, "structure": {"cell": {"a": 5.154, "b": 3.306, "c": 5.715, "beta": 91.11}, "sites": [["Fe", "1a", 0, 0, 0], ["Fe", "1a", 0.4956, 0, 0.9162], ["Fe", "1b", 0.0027, 0.5, 0.3994], ["Pt", "1b", 0.5038, 0.5, 0.5085], ["P", "1a", 0.1633, 0, 0.6343], ["P", "1a", 0.7124, 0, 0.2672], ["P", "1b", 0.286, 0.5, 0.1133], ["P", "1b", 0.8265, 0.5, 0.7959]], "relaxed_in": "r²SCAN", "before_relaxation": {"source": "a guess, made by putting other elements into another crystal's structure, and relaxing or resizing it with learned potentials", "space_group": "Pm", "cell": {"a": 5.124, "b": 3.324, "c": 5.678, "beta": 90.8}, "sites": [["Fe", "1a", 0, 0, 0], ["Fe", "1a", 0.493, 0, 0.9184], ["Fe", "1b", 0.0044, 0.5, 0.4029], ["Pt", "1b", 0.5029, 0.5, 0.5086], ["P", "1a", 0.1629, 0, 0.635], ["P", "1a", 0.7114, 0, 0.269], ["P", "1b", 0.2922, 0.5, 0.1101], ["P", "1b", 0.821, 0.5, 0.8028]]}}, "notes_on_the_results": {"notes": ["Through its 6 P, Fe1 shares faces with 2 Fe, edges with 6 Fe, and corners with 4 Fe (Fe–P–Fe 129 to 133°) and 8 Pt. Through its 6 P, Fe2 shares faces with 2 Fe, edges with 2 Fe and 4 Pt, and corners with 12 Fe (Fe–P–Fe 122 to 134°). Through its 6 P, Fe3 shares faces with 2 Pt, edges with 6 Fe, and corners with 8 Fe (Fe–P–Fe 122 to 134°) and 4 Pt. Through its 6 P, Pt shares faces with 2 Fe, edges with 4 Fe and 2 Pt, and corners with 12 Fe.", "The formation energy is relative to ferromagnetic bcc Fe, fcc Pt and black P (measured enthalpies usually start from red P or else from white P, which lies higher).", "The relaxed crystal is itself among the listed phases, one built by analogy with a form of Fe₃NiP₄.", "The magnetic order is undecided, since the lowest states are too close to rank with confidence. DFT often gives a metal weak moments that the real one lacks, so this one's may not be real.", "Its electrons could fill whole bands, but these overlap the next by at least 1.34 eV."]}, "run_times": {"relaxation_and_ground_state": ["The learned potential PET-OMat, first guess at the structure, which DFT may not use (8 atoms): 20 s on 4 vCPUs (AMD EPYC).", "r²SCAN single point, 14 runs (8 atoms): from 15 s (320 k-points, light settings) to 53 s (294 k-points, spin-polarised, light settings) on 4 vCPUs (Intel Xeon), summing to 7.5 min.", "r²SCAN single point, 27 runs: from 13 s (16 atoms, 160 k-points, spin-polarised, light settings) to 88 s (16 atoms, 180 k-points, spin-polarised, light settings) on 16 vCPUs, summing to 17 min.", "r²SCAN relaxation, 12 runs: from 19 s (16 atoms, 192 k-points, spin-polarised, 5 steps) to 2.8 min (16 atoms, 200 k-points, spin-polarised, 7 steps) on 16 vCPUs, summing to 12 min.", "r²SCAN relaxation (8 atoms, 336 k-points, spin-polarised, 11 steps): 7.5 min on 16 vCPUs (Intel Xeon).", "r²SCAN single point with band energies (8 atoms, 924 k-points, bands at 572 k-points, spin-polarised): 67 s on 16 vCPUs (Intel Xeon).", "r²SCAN single point with density of states (8 atoms, 200 k-points, 1,600-point k-mesh for the density of states, spin-polarised): 31 s on 16 vCPUs (AMD EPYC).", "r²SCAN+SOC single point with density of states (8 atoms, 200 k-points, 1,600-point k-mesh for the density of states): 73 s on 16 vCPUs (AMD EPYC).", "Together these used 11 vCPU-hours."]}}